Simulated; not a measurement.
{"formula": "CaPtAl4Ge2", "space_group": "R-3m", "property": "relaxed structure and formation energy", "method": {"name": "r²SCAN", "program": "dft", "known_error": "On alloys and other crystals with few anions or none in our tests, it missed measured formation enthalpies by 0.05 eV per atom and volumes by 1.5% on average. Its competing phases and elements may have used one too. Put on one zero, their energies agreed within 0.13 meV per atom in nine of ten, but about one magnetic run in fifty ended in another state."}, "notes": ["A learned potential took the relaxation's first steps, and DFT finished it. No distortion of lower symmetry was looked for, except any that an order of spins or orbitals brings, so the crystal may be unstable against one.", "The values with spin–orbit coupling rest on a further run, with no atom moved. All the others leave it out.", "The hull is built from a list of measured and predicted phases of these elements, in the same method. Most of those were relaxed by a learned potential and then loosely by DFT, which in a few left the potential's cell as it was.", "In our tests the cohesive energies of 22 transition metals missed by 0.4 eV per atom on average, and a compound carries its elements' errors in proportion.", "The states at the Fermi level are averaged over about 0.1 eV.", "A label such as Al1 counts that element's sites, in the structure's order.", "The formation energy is relative to fcc Ca, fcc Pt, fcc Al and diamond Ge.", "Our list of phases has no other structure of this formula, so none was compared."], "values": {"formation_energy_eV_per_atom": -0.676, "energy_above_hull_meV_per_atom": 0, "cohesive_energy_eV_per_atom": 4.41, "band_gap_eV": 0.0, "states_at_fermi_level_per_eV_per_atom": 0.3, "unenhanced_sommerfeld_coefficient_mJ_per_K2_per_mol_of_atoms": 0.7, "density_g_per_cm3": 5.11, "volume_Å3_per_atom": 19.84, "magnetic_order": "none", "formation_energy_with_spin_orbit_eV_per_atom": -0.675, "band_gap_with_spin_orbit_eV": 0.0, "states_at_fermi_level_with_spin_orbit_per_eV_per_atom": 0.29, "dimensions_of_bonding": 3, "is_polar": false, "nearest_neighbours_Å": {"Pt–Al": 2.55, "Al–Ge": 2.56, "Ca–Ge": 3.04}, "neighbours": {"Ca": "6 Ge at 3.04 Å [octahedron, angles 86 to 94°]", "Pt": "8 Al (6 at 2.55 and 2 at 2.56 Å) [cube]", "Al1": "3 Pt at 2.55 Å, 1 Ge at 2.59 Å and 6 Al (3 at 2.93 and 3 at 2.96 Å)", "Al2": "3 Ge at 2.56 Å, 1 Pt at 2.56 Å and 3 Al at 2.93 Å", "Ge": "4 Al (3 at 2.56 and 1 at 2.59 Å) and 3 Ca at 3.04 Å"}, "shortest_distances_of_other_pairs_Å": {"Ca–Al": 3.66}, "lowest_mixture_of_other_formulas": [{"formula": "CaAl2Ge2", "space_group": "P-3m1", "share_of_atoms": 0.625, "formation_energy_eV_per_atom": -0.481, "structure_is_from": "the Materials Project"}, {"formula": "PtAl2", "space_group": "Fm-3m", "share_of_atoms": 0.375, "formation_energy_eV_per_atom": -0.966, "structure_is_from": "the Materials Project"}], "energy_above_that_mixture_meV_per_atom": -12}, "structure": {"cell": {"a": 4.144, "c": 32.016}, "sites": [["Ca", "3a", 0, 0, 0], ["Pt", "3b", 0, 0, 0.5], ["Al", "6c", 0, 0, 0.194], ["Al", "6c", 0, 0, 0.42], ["Ge", "6c", 0, 0, 0.2747]], "relaxed_in": "r²SCAN", "before_relaxation": {"source": "a guess, made by putting other elements into another crystal's structure, and relaxing or resizing it with learned potentials", "space_group": "R-3m", "cell": {"a": 4.155, "c": 32.01}, "sites": [["Ca", "3a", 0, 0, 0], ["Pt", "3b", 0, 0, 0.5], ["Al", "6c", 0, 0, 0.1932], ["Al", "6c", 0, 0, 0.4196], ["Ge", "6c", 0, 0, 0.2746]]}}, "notes_on_the_results": {"notes": ["The relaxed crystal is itself among the listed phases, one built by analogy with a form of CePtAl₄Ge₂.", "No moments survive from a start with parallel spins."]}, "run_times": {"relaxation_and_ground_state": ["The learned potential PET-MAD, first guess at the structure, which DFT may not use (8 atoms): 12 s on 4 vCPUs (Intel Xeon).", "r²SCAN single point, 4 runs (8 atoms): from 8 s (338 k-points, light settings) to 20 s (338 k-points, spin-polarised, light settings) on 4 vCPUs (AMD EPYC), summing to 49 s.", "r²SCAN relaxation, 2 runs (8 atoms): 8 s (675 k-points, 4 steps) and 12 s (338 k-points, 6 steps) on 16 vCPUs (AMD EPYC).", "r²SCAN single point with band energies (8 atoms, 392 k-points, bands at 140 k-points): 7 s on 16 vCPUs (AMD EPYC).", "r²SCAN single point with density of states (8 atoms, 121 k-points, 968-point k-mesh for the density of states): 12 s on 4 vCPUs (AMD EPYC).", "r²SCAN+SOC single point with density of states (8 atoms, 121 k-points, 968-point k-mesh for the density of states): 18 s on 16 vCPUs (AMD EPYC).", "Together these used 17 vCPU-minutes."]}}